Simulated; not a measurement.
{"series": "Responses to fields and strains: HfO2 with 1 Ca on cation sites and 1 anion vacancy, in a cell of 32 formula units, as a (111) film", "what_changes": "the strain", "about": "These values are gathered from the members' own records, and the series may have further members that aren't given here. A pair of members is compared in the methods that have both. The methods disagree on it if two put it in opposite orders, each by more than any stated margin, and it's otherwise too close to tell if one is within that margin. Signs are counted likewise. A percentage is null where the mean size is within the margin. Agreement between methods doesn't show that they're right.", "quantities": [{"quantity": "the polar phase's static permittivity normal to the film", "methods_and_checks": ["DFT, for one domain at 0 K, from structures that the learned potential PET-MAD proposed. Each functional has its own relaxations. Against measurements, the static permittivity of stress-free cells in r²SCAN+rVV10 had errors of −31 to +145% (8 values) in HfO2 and its alloys and −11 to +27% (6 values) in ZrO2 and its alloys."], "members": [{"member": "-3%", "r²SCAN+rVV10": 22.3, "r²SCAN": 23.2, "PBEsol": 23.8, "LDA": 22.4}, {"member": "-2%", "r²SCAN+rVV10": 21.7, "r²SCAN": 22.5, "PBEsol": 23.1, "LDA": 21.8}, {"member": "-1%", "r²SCAN+rVV10": 21.3, "r²SCAN": 22.1, "PBEsol": 22.7, "LDA": 21.5}, {"member": "0%", "r²SCAN+rVV10": 21.2, "r²SCAN": 21.9, "PBEsol": 22.6, "LDA": 21.4}, {"member": "1%", "r²SCAN+rVV10": 21.3, "r²SCAN": 22.0, "PBEsol": 22.7, "LDA": 21.5}, {"member": "2%", "r²SCAN+rVV10": 21.9, "r²SCAN": 22.5, "PBEsol": 23.2, "LDA": 22.4}, {"member": "3%", "r²SCAN+rVV10": 24.5, "r²SCAN": 24.8, "PBEsol": 26.2, "LDA": 24.7}], "agreement": {"margin": 0.2, "all methods": {"on_each_member's_sign": {"agree": 7, "disagree": 0}, "on_each_pair's_order": {"agree": 16, "disagree": 0, "too_close_to_tell": 5}}, "r²SCAN against r²SCAN+rVV10": {"on_each_member's_sign": {"agree": 7, "disagree": 0}, "on_each_pair's_order": {"agree": 17, "disagree": 0, "too_close_to_tell": 4}, "mean_difference": 0.686, "mean_absolute_difference_as_percent_of_the_mean_size": 3.1, "mean_absolute_difference_in_changes_between_members_as_percent_of_their_mean_size": 18.4}, "PBEsol against r²SCAN+rVV10": {"on_each_member's_sign": {"agree": 7, "disagree": 0}, "on_each_pair's_order": {"agree": 17, "disagree": 0, "too_close_to_tell": 4}, "mean_difference": 1.44, "mean_absolute_difference_as_percent_of_the_mean_size": 6.5, "mean_absolute_difference_in_changes_between_members_as_percent_of_their_mean_size": 11.2}, "LDA against r²SCAN+rVV10": {"on_each_member's_sign": {"agree": 7, "disagree": 0}, "on_each_pair's_order": {"agree": 16, "disagree": 0, "too_close_to_tell": 5}, "mean_difference": 0.214, "mean_absolute_difference_as_percent_of_the_mean_size": 1.0, "mean_absolute_difference_in_changes_between_members_as_percent_of_their_mean_size": 11.2}}}, {"quantity": "the polar phase's e33, in C/m²", "methods_and_checks": ["DFT, for one domain at 0 K, from structures that the learned potential PET-MAD proposed. Each functional has its own relaxations. Signs are for an axis along the polarisation, as counted from the fluorite structure. This quantity wasn't checked against measurements in HfO2 or ZrO2."], "members": [{"member": "-3%", "r²SCAN+rVV10": -2.07, "r²SCAN": -1.79, "PBEsol": -1.96, "LDA": -2.26}, {"member": "-2%", "r²SCAN+rVV10": -1.69, "r²SCAN": -1.47, "PBEsol": -1.59, "LDA": -1.82}, {"member": "-1%", "r²SCAN+rVV10": -1.45, "r²SCAN": -1.28, "PBEsol": -1.37, "LDA": -1.55}, {"member": "0%", "r²SCAN+rVV10": -1.3, "r²SCAN": -1.17, "PBEsol": -1.22, "LDA": -1.36}, {"member": "1%", "r²SCAN+rVV10": -1.22, "r²SCAN": -1.15, "PBEsol": -1.15, "LDA": -1.24}, {"member": "2%", "r²SCAN+rVV10": -1.25, "r²SCAN": -1.31, "PBEsol": -1.18, "LDA": -1.17}, {"member": "3%", "r²SCAN+rVV10": -1.42, "r²SCAN": -2.13, "PBEsol": -1.39, "LDA": -1.1}], "agreement": {"margin": 0.015, "all methods": {"on_each_member's_sign": {"agree": 7, "disagree": 0}, "on_each_pair's_order": {"agree": 12, "disagree": 9}}, "r²SCAN against r²SCAN+rVV10": {"on_each_member's_sign": {"agree": 7, "disagree": 0}, "on_each_pair's_order": {"agree": 16, "disagree": 5}, "mean_difference": 0.0143, "mean_absolute_difference_as_percent_of_the_mean_size": 15.8, "mean_absolute_difference_in_changes_between_members_as_percent_of_their_mean_size": 101.4}, "PBEsol against r²SCAN+rVV10": {"on_each_member's_sign": {"agree": 7, "disagree": 0}, "on_each_pair's_order": {"agree": 20, "disagree": 1}, "mean_difference": 0.0771, "mean_absolute_difference_as_percent_of_the_mean_size": 5.2, "mean_absolute_difference_in_changes_between_members_as_percent_of_their_mean_size": 8.7}, "LDA against r²SCAN+rVV10": {"on_each_member's_sign": {"agree": 7, "disagree": 0}, "on_each_pair's_order": {"agree": 17, "disagree": 4}, "mean_difference": -0.0143, "mean_absolute_difference_as_percent_of_the_mean_size": 8.7, "mean_absolute_difference_in_changes_between_members_as_percent_of_their_mean_size": 56.7}}}, {"quantity": "the polar phase's d33 with its plane clamped, in pm/V", "methods_and_checks": ["DFT, for one domain at 0 K, from structures that the learned potential PET-MAD proposed. Each functional has its own relaxations. Signs are for an axis along the polarisation, as counted from the fluorite structure. This quantity wasn't checked against measurements in HfO2 or ZrO2."], "members": [{"member": "-3%", "r²SCAN+rVV10": -4.0, "r²SCAN": -4.46, "PBEsol": -4.19, "LDA": -3.69}, {"member": "-2%", "r²SCAN+rVV10": -3.05, "r²SCAN": -3.34, "PBEsol": -3.1, "LDA": -2.71}, {"member": "-1%", "r²SCAN+rVV10": -2.41, "r²SCAN": -2.66, "PBEsol": -2.41, "LDA": -2.05}, {"member": "0%", "r²SCAN+rVV10": -1.88, "r²SCAN": -2.14, "PBEsol": -1.83, "LDA": -1.47}, {"member": "1%", "r²SCAN+rVV10": -1.33, "r²SCAN": -1.65, "PBEsol": -1.23, "LDA": -0.81}, {"member": "2%", "r²SCAN+rVV10": -0.41, "r²SCAN": -0.93, "PBEsol": -0.26, "LDA": 0.57}, {"member": "3%", "r²SCAN+rVV10": 3.29, "r²SCAN": 1.31, "PBEsol": 4.08, "LDA": 3.71}], "agreement": {"margin": 0.05, "all methods": {"on_each_member's_sign": {"agree": 6, "disagree": 1}, "on_each_pair's_order": {"agree": 21, "disagree": 0}}, "r²SCAN against r²SCAN+rVV10": {"on_each_member's_sign": {"agree": 7, "disagree": 0}, "on_each_pair's_order": {"agree": 21, "disagree": 0}, "mean_difference": -0.583, "mean_absolute_difference_as_percent_of_the_mean_size": 24.9, "mean_absolute_difference_in_changes_between_members_as_percent_of_their_mean_size": 20.8}, "PBEsol against r²SCAN+rVV10": {"on_each_member's_sign": {"agree": 7, "disagree": 0}, "on_each_pair's_order": {"agree": 21, "disagree": 0}, "mean_difference": 0.121, "mean_absolute_difference_as_percent_of_the_mean_size": 8.1, "mean_absolute_difference_in_changes_between_members_as_percent_of_their_mean_size": 12.2}, "LDA against r²SCAN+rVV10": {"on_each_member's_sign": {"agree": 6, "disagree": 1}, "on_each_pair's_order": {"agree": 21, "disagree": 0}, "mean_difference": 0.477, "mean_absolute_difference_as_percent_of_the_mean_size": 20.4, "mean_absolute_difference_in_changes_between_members_as_percent_of_their_mean_size": 8.6}}}, {"quantity": "the tetragonal phase's static permittivity normal to the film, with its fourfold axis at about 55° to the film's normal", "methods_and_checks": ["DFT, for one domain at 0 K, from structures that the learned potential PET-MAD proposed. Each functional has its own relaxations. Against measurements, the static permittivity of stress-free cells in r²SCAN+rVV10 had errors of −31 to +145% (8 values) in HfO2 and its alloys and −11 to +27% (6 values) in ZrO2 and its alloys."], "members": [{"member": "-3%", "note": "In every method the tetragonal cell has distorted with the cell's own period, and only 7% of the Hf and Zr that could have eight bonds keep them. That can halve its permittivity.", "r²SCAN+rVV10": 23.3, "r²SCAN": 24.5, "PBEsol": 26.5, "LDA": 24.3}, {"member": "-2%", "note": "In every method the tetragonal cell has distorted with the cell's own period, and only 7 to 22% of the Hf and Zr that could have eight bonds keep them. That can halve its permittivity. The tetragonal phase's atoms moved further after its cell was relaxed, which leaves a stress of 1.3 GPa in PBEsol.", "r²SCAN+rVV10": 36.2, "r²SCAN": 50.2, "LDA": 35.2}, {"member": "-1%", "note": "In every method the tetragonal cell has distorted with the cell's own period, and only 33 to 44% of the Hf and Zr that could have eight bonds keep them. That can halve its permittivity.", "r²SCAN+rVV10": 37.2, "r²SCAN": 37.0, "PBEsol": 36.8, "LDA": 32.3}, {"member": "0%", "note": "In every method the tetragonal cell has distorted with the cell's own period, and only 33 to 48% of the Hf and Zr that could have eight bonds keep them. That can halve its permittivity. The tetragonal phase's ions don't respond linearly to fields of ±1 MV/cm in r²SCAN+rVV10, so its linear values may hold only for much smaller ones.", "r²SCAN+rVV10": 34.7, "r²SCAN": 34.7, "PBEsol": 36.3, "LDA": 36.4}, {"member": "1%", "note": "In every method the tetragonal cell has distorted with the cell's own period, and only 18 to 22% of the Hf and Zr that could have eight bonds keep them. That can halve its permittivity.", "r²SCAN+rVV10": 25.6, "r²SCAN": 26.3, "PBEsol": 26.7, "LDA": 25.4}, {"member": "2%", "note": "In every method the tetragonal cell has distorted with the cell's own period, and only 11 to 33% of the Hf and Zr that could have eight bonds keep them. That can halve its permittivity. The tetragonal phase's ions don't respond linearly to fields of ±1 MV/cm in r²SCAN+rVV10, so its linear values may hold only for much smaller ones.", "r²SCAN+rVV10": 24.2, "r²SCAN": 26.2, "LDA": 23.1}, {"member": "3%", "note": "In every method the tetragonal cell has distorted with the cell's own period, and only 15% of the Hf and Zr that could have eight bonds keep them. That can halve its permittivity.", "r²SCAN+rVV10": 22.1, "r²SCAN": 22.8, "PBEsol": 23.5, "LDA": 22.1}]}, {"quantity": "the monoclinic phase's static permittivity normal to the film, with its long axis (when stress-free) at about 55° to the film's normal, its twofold axis at about 55° to the film's normal and the normal within its acute angle", "methods_and_checks": ["DFT, for one domain at 0 K, from structures that the learned potential PET-MAD proposed. Each functional has its own relaxations. Against measurements, the static permittivity of stress-free cells in r²SCAN+rVV10 had errors of −31 to +145% (8 values) in HfO2 and its alloys and −11 to +27% (6 values) in ZrO2 and its alloys."], "members": [{"member": "-2%", "note": "In every method the monoclinic cell lies 32 to 39% of the way from the pure phase to the tetragonal phase, so its permittivity can be far from an undistorted one's.", "r²SCAN+rVV10": 19.7, "r²SCAN": 19.7, "PBEsol": 20.3, "LDA": 19.9}, {"member": "-1%", "note": "In every method the monoclinic cell lies 28 to 32% of the way from the pure phase to the tetragonal phase, so its permittivity can be far from an undistorted one's.", "r²SCAN+rVV10": 19.7, "r²SCAN": 19.9, "PBEsol": 20.4, "LDA": 19.7}, {"member": "0%", "note": "In every method the monoclinic cell lies 25 to 29% of the way from the pure phase to the polar phase or the tetragonal phase, so its permittivity can be far from an undistorted one's.", "r²SCAN+rVV10": 20.2, "r²SCAN": 20.3, "PBEsol": 20.8, "LDA": 20.0}], "agreement": {"margin": 0.2, "all methods": {"on_each_member's_sign": {"agree": 3, "disagree": 0}, "on_each_pair's_order": {"agree": 1, "disagree": 0, "too_close_to_tell": 2}}, "r²SCAN against r²SCAN+rVV10": {"on_each_member's_sign": {"agree": 3, "disagree": 0}, "on_each_pair's_order": {"agree": 2, "disagree": 0, "too_close_to_tell": 1}, "mean_difference": 0.1, "mean_absolute_difference_as_percent_of_the_mean_size": 0.5, "mean_absolute_difference_in_changes_between_members_as_percent_of_their_mean_size": 40.0}, "PBEsol against r²SCAN+rVV10": {"on_each_member's_sign": {"agree": 3, "disagree": 0}, "on_each_pair's_order": {"agree": 2, "disagree": 0, "too_close_to_tell": 1}, "mean_difference": 0.633, "mean_absolute_difference_as_percent_of_the_mean_size": 3.2, "mean_absolute_difference_in_changes_between_members_as_percent_of_their_mean_size": 20.0}, "LDA against r²SCAN+rVV10": {"on_each_member's_sign": {"agree": 3, "disagree": 0}, "on_each_pair's_order": {"agree": 1, "disagree": 0, "too_close_to_tell": 2}, "mean_difference": 0.0, "mean_absolute_difference_as_percent_of_the_mean_size": 0.7, "mean_absolute_difference_in_changes_between_members_as_percent_of_their_mean_size": 80.0}}}, {"quantity": "the monoclinic phase's static permittivity normal to the film, with its long axis (when stress-free) at about 55° to the film's normal, its twofold axis at about 55° to the film's normal and the normal within its obtuse angle", "methods_and_checks": ["DFT, for one domain at 0 K, from structures that the learned potential PET-MAD proposed. Each functional has its own relaxations. Against measurements, the static permittivity of stress-free cells in r²SCAN+rVV10 had errors of −31 to +145% (8 values) in HfO2 and its alloys and −11 to +27% (6 values) in ZrO2 and its alloys."], "members": [{"member": "1%", "r²SCAN+rVV10": 19.8, "r²SCAN": 20.1, "PBEsol": 20.6, "LDA": 19.5}, {"member": "2%", "r²SCAN+rVV10": 19.2, "r²SCAN": 19.6, "PBEsol": 20.1, "LDA": 19.1}, {"member": "3%", "r²SCAN+rVV10": 18.8, "r²SCAN": 19.2, "PBEsol": 19.7, "LDA": 18.8}], "agreement": {"margin": 0.2, "all methods": {"on_each_member's_sign": {"agree": 3, "disagree": 0}, "on_each_pair's_order": {"agree": 3, "disagree": 0}}, "r²SCAN against r²SCAN+rVV10": {"on_each_member's_sign": {"agree": 3, "disagree": 0}, "on_each_pair's_order": {"agree": 3, "disagree": 0}, "mean_difference": 0.367, "mean_absolute_difference_as_percent_of_the_mean_size": 1.9, "mean_absolute_difference_in_changes_between_members_as_percent_of_their_mean_size": 10.0}, "PBEsol against r²SCAN+rVV10": {"on_each_member's_sign": {"agree": 3, "disagree": 0}, "on_each_pair's_order": {"agree": 3, "disagree": 0}, "mean_difference": 0.867, "mean_absolute_difference_as_percent_of_the_mean_size": 4.5, "mean_absolute_difference_in_changes_between_members_as_percent_of_their_mean_size": 10.0}, "LDA against r²SCAN+rVV10": {"on_each_member's_sign": {"agree": 3, "disagree": 0}, "on_each_pair's_order": {"agree": 3, "disagree": 0}, "mean_difference": -0.133, "mean_absolute_difference_as_percent_of_the_mean_size": 0.7, "mean_absolute_difference_in_changes_between_members_as_percent_of_their_mean_size": 30.0}}}]}